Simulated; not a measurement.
{"step": "Al(CH3)2Cl* → Al(CH3)Cl* + CH3*", "covered_by": "CH3O*, 12 in the cell, or 8.6 a nm²", "face": "Al₃Ta(110)", "about": "Part of a network of reactions for the thermal atomic layer deposition of Al3Ta on itself. The slab was cut from the crystal at rev-vdW-DF2's lattice (a = 3.846, c = 8.550 Å), and is 8.1 Å thick, with its lowest 57% of atoms held and Al outermost. In rev-vdW-DF2 it had the lowest surface energy of 23 endings of 9 low-index faces that aren't polar, each in its smallest cell, at chemical potentials midway between those of the film's equilibria with its two neighbouring solids. In rev-vdW-DF2's tests of this slab with Cl, CO and an adatom, a finer k-mesh than the energies' moved an energy of adsorption by up to 0.01 eV (0.7%), a wider cell (where the site was the same) by 0.01 eV (0.6%), and more held layers by 0.04 eV (2.3%), where the percentages are of those energies' mean size.", "method": "Plane-wave PAW DFT in our DFT code. rev-vdW-DF2 made the structures and vibrations, from starts that learned potentials proposed, and r²SCAN+rVV10, optB88-vdW and RPBE are single points on those structures. optB88-vdW is close kin to rev-vdW-DF2, so their agreement shows little. RPBE has no dispersion, so it binds large fragments too weakly, to the slab and to each other. A star marks what is adsorbed. Energies are electronic, with no zero-point energy unless they say so. PET-MAD ran with D3 dispersion. The slab is Al66Ta18, with its lowest 48 atoms held, in a cell of 1.40 nm² by 27.5 Å, with a dipole correction. Its k-mesh is 2×2 shifted for structures and 3×3 for energies, which are extrapolated from a Gaussian smearing of 0.2 eV. Each energy had a search for lower electronic states. rev-vdW-DF2's also tested for a magnet, and the other methods have spin only where it found one. In a bond or a structure the slab's atoms are marked (s) and the layer's (l), and z is from the slab's highest atom under the layer alone. Atoms count as bonded within 1.22 times the sum of their covalent radii plus 0.1 Å, and hollows of different stacking aren't told apart. Wavenumbers are with the slab held still, so by the reduced mass the stretch of a bond to one of its atoms is too low, by up to about half where that atom is much the lighter. The layer is held still too, so the stretch of a heavy atom's bond to one of its light atoms can be several times too low. The layer's copies are spectators, and whatever the equation names is added to them. Every structure has that same count, which stay whole on the slab but are arranged anew, and its energy is taken against the layer alone, as its own search arranged it, which needn't be the lowest way. What is added can squeeze the spectators into the rest of a small cell, which can cost more than on a wide face at this coverage. Only a metal atom that is added, bare or in a complex, may bond to spectators, and not if one of its ligands is their like. Any other bond to one counts as another species, and so as another step. Whether such a layer would form, or last at a process's temperature, isn't tested here. Each reactant and product is at its lowest found, in a cell of its own with the whole layer. But Al(CH3)2Cl* was sought by landing the free molecule, so a lower form may lie behind a barrier. A path may pass through such a form, and the values still count from the given one.", "the_layer_alone_in_rev-vdW-DF2": {"copies_by_their_bonds": {"O to 2 Al": 12}}, "search": "The learned potential PET-MAD began 18 scans and 40 guesses with the bonds half made, tried tops in 112 further arrangements of the spectators, and refined the lowest. A further search put DFT's top on the clean face among the spectators. DFT tried only the lowest few paths, and a lower one may exist. Moves between sites, of the spectators too, are taken to be faster than the step.", "known_errors": ["Against 15 barriers of small molecules on Ru, Rh, Ir and NiAl, derived from measurements (three are those of functionals that match molecular beams, one of them RPBE), the mean absolute error was 0.41 eV (46% of the mean size) in rev-vdW-DF2, 0.50 (55%) in r²SCAN+rVV10, 0.35 (39%) in optB88-vdW and 0.16 (18%) in RPBE. On average rev-vdW-DF2 put the 7 from the gas 0.56 eV (77%) too low, the 5 splittings on the surface 0.29 eV (31%) too low and the 3 recombinations 0.28 eV (22%) too high. In rev-vdW-DF2, 29 differences between them of over 0.2 eV (0.87 on average) were 58% off, and 86% had the right sign. So rev-vdW-DF2 missed our pass mark (0.2 eV and 25%, with differences under 50% off and 85% right in sign). RPBE met it. Trends between faces are barely tested. No measured case had a halogen, a precursor or a large ligand, or was on Mo or a silicide.", "In all 26 whole reactions that were checked against tabulated enthalpies (of metal halides, carbonyls and RuO₄), all four methods put the way from the gaseous precursor to the film too far uphill, by a mean 1.6 to 1.9 eV a molecule (47% to 57% of the mean size). Their spread doesn't show this error, and how it's shared among the steps is unknown.", "That check is of clean faces. Among spectators only two values were checked, water's binding among O on Ru and CO's barrier to burning among O on Rh (with 0.44 of a layer, against the measured 0.5), and the mean absolute error was 0.18 eV (20% of the mean size) in rev-vdW-DF2, 0.33 (37%) in r²SCAN+rVV10, 0.18 (21%) in optB88-vdW and 0.27 (30%) in RPBE. These are too few for a pass.", "A lower arrangement may exist. A fragment that is no step's reactant has seldom had such a start.", "Of 161 random states and tops on covered faces, a search twice as long from another seed found one lower by over 0.1 eV for 29 (18%), by 1.12 eV at most, and only a higher one for 25. It found one for 1 of the 2 that had none.", "In 14 random cases with no spin in the narrower cells, VASP's r²SCAN+rVV10 gave the saddles' heights over their two ends within 0.008 eV of this program's on average (1.0% of their mean size), and 0.04 eV at worst."], "outcome": "The top is a saddle that was converged on DFT's forces, with a negative curvature along its mode. DFT relaxations from its two sides gave the structures before and after it. Those could stop at 0.05 eV/Å, so either may be a shelf and no true minimum.", "top_above_the_reactants_eV": {"covered": {"rev-vdW-DF2": 1.71, "r²SCAN+rVV10": 1.78, "optB88-vdW": 1.49, "RPBE": 2.51, "range": "1.02 eV, 54% of their mean size (0.29 eV without RPBE)"}, "clean": {"rev-vdW-DF2": 0.43, "r²SCAN+rVV10": 0.47, "optB88-vdW": 0.45, "RPBE": 0.39}}, "top_above_the_free_molecule_eV": {"covered": {"optB88-vdW": 0.86, "RPBE": 2.73, "signs": "agree"}, "clean": {"rev-vdW-DF2": -1.08, "r²SCAN+rVV10": -1.23, "optB88-vdW": -1.03, "RPBE": -0.23}}, "rise_of_the_top_from_the_clean_face_eV": {"rev-vdW-DF2": 2.32, "r²SCAN+rVV10": 2.45, "optB88-vdW": 1.89, "RPBE": 2.97, "range": "1.08 eV, 45% of their mean size (0.56 eV without RPBE)", "signs": "agree"}, "rates": {"about": "By transition-state theory, at kT/h over the highest in free energy of the top and the two sides, with no tunnelling, diffusion or count of equivalent paths. Where two fragments meet, a constant is per site, and is to be multiplied by both coverages. The adsorbate's atoms vibrate harmonically on a rigid slab, with imaginary modes and those under 50 cm⁻¹ raised to that, which understates the entropy of what is loosely bound. They leave out the layer's own vibrations and the entropy of its arrangements. The products apart have no energy here, so no rise to them is counted.", "°C": [200, 300, 400], "forward": {"rev-vdW-DF2_zero_point_change_to_the_top_eV": 0.0, "rev-vdW-DF2_prefactor_over_the_top_at_300_°C_per_s": "1.6e+10", "log10_rate_constant_per_s": {"rev-vdW-DF2": [-8.0, -4.8, -2.6], "r²SCAN+rVV10": [-8.7, -5.4, -3.1], "optB88-vdW": [-5.7, -2.9, -1.0], "RPBE": [-16.5, -11.9, -8.6], "range": [10.8, 9.0, 7.6], "range_without_RPBE": [3.0, 2.5, 2.1]}}, "from_the_gas": {"about": "Of an ideal gas that is trapped at every collision, and then either leaves or takes this step, on 15 sites a nm². It assumes a free way to where the path begins, which may be a ready hole in the layer, so the real chance may be orders of magnitude lower.", "collisions_per_site_and_s_at_10_Pa": [8400.0, 7600.0, 7000.0], "log10_chance_per_collision_if_the_way_in_is_free": {"rev-vdW-DF2": [-20.7, -18.2, -16.4], "r²SCAN+rVV10": [-20.6, -18.1, -16.4], "optB88-vdW": [-16.7, -14.9, -13.6], "RPBE": [-36.6, -31.4, -27.6], "range": [19.9, 16.5, 14.0], "range_without_RPBE": [4.0, 3.3, 2.8]}}}, "in_rev-vdW-DF2": {"apart": {"Al(CH3)2Cl*": "it lies clear of the slab", "CH3*": "C to 1 Al"}, "along_the_path": {"before": {"eV_against_the_top_on_the_structures_mesh": -1.25, "parting_Al1–C2_Å": 1.99, "bonded": "no bond to the slab; Al to a spectator's O (×2)"}, "top": {"eV_against_the_top_on_the_structures_mesh": 0.0, "parting_Al1–C2_Å": 2.38, "bonded": "C to 1 Al; Al to a spectator's O (×2)"}, "after": {"eV_against_the_top_on_the_structures_mesh": -1.79, "parting_Al1–C2_Å": 4.92, "bonded": "C to 1 Al; Al to a spectator's O (×2)"}}, "at_the_top": {"bonds_to_the_slab_Å": {"C2–Al(s)": [2.43]}, "own_bonds_Å": {"Al1–C2": 2.38, "Al1–C6": 2.0, "Al1–Cl10": 2.33}, "bader_charge_e": 0.06, "bader_charges_e": {"Al1": 2.34, "C2": -0.81, "C6": -0.63, "Cl10": -0.82}, "work_function_eV": {"the_layer_alone": 2.62, "with_it": 3.4}, "wavenumbers_cm-1": "354i 102 116 133 160 216 228 230 257 262 289 299 337 463 578 652 718 753 815 1183 1326 1336 1408 1413 2896 2919 2984 2996 3106 3191", "to_the_nearest_spectators_Å": ["Al1–O(l) 2.00", "Al1–O(l) 2.00", "H3–H(l) 1.90", "H4–H(l) 1.98"], "structure_Å": "Al1 0.00 0.00 3.20; C2 -2.06 -0.73 2.26; H3 -2.45 0.25 2.54; H4 -2.09 -1.51 3.01; H5 -1.46 -0.84 1.34; C6 0.07 -0.96 4.96; H7 0.42 -2.01 4.94; H8 0.67 -0.42 5.70; H9 -0.96 -0.96 5.36; Cl10 -0.87 1.85 4.32; Al(s) -3.74 -1.67 0.78; O(l) 1.29 -1.30 2.40; O(l) 1.16 1.24 2.14; H(l) -2.89 2.09 2.64; H(l) -0.74 -2.95 3.10"}}, "notes": ["Al(CH3)2Cl* is bound differently on the clean face (Al to 3 Al and 1 Ta; C to 1 Al; Cl to 1 Al), so the two faces' values are of unlike states.", "On the clean face, the Al–C distance is already 2.66 Å in the minimum before the saddle, which is past what counts as a bond.", "The two faces' tops are bound in unlike ways, so their difference includes a change of path.", "In RPBE the reactant lies above the free molecule at this structure, so barriers and rates from that state mean little there."], "doubts": ["Some of these results are doubtful; see the notes after them."], "notes_on_the_results": {"doubts": ["In rev-vdW-DF2 1 of 5 starts of Al(CH3)2Cl* didn't stay as they were. The lowest of those became Al(CH3)Cl* + CH3*, 2.04 eV above the given state, which may be short-lived.", "CH3*, with the layer, moves an atom of the slab by about 1.38 Å, so it doesn't simply lie on the face as that was cut.", "The top, with the layer, moves an atom of the slab by about 1.68 Å, so it doesn't simply lie on the face as that was cut."]}, "run_times": ["a search for a fragment's layers with the learned potential PET-MAD (194 atoms): 5,577 s on 16 vCPUs (Intel Xeon).", "anneals by molecular dynamics, and relaxations with a learned potential, and not DFT (144 atoms): 123 s on one shared H100.", "relaxations with a learned potential, and not DFT (144 atoms): 2 s on one shared H100.", "rev-vdW-DF2 relaxation of a slab in our DFT code, 5 runs (144 atoms): 118 to 828 s each on 16 vCPUs (AMD EPYC, Intel Xeon).", "rev-vdW-DF2 single point on a slab in our DFT code, with a search for lower electronic states, 4 runs (144 to 154 atoms): 54 to 785 s each on 16 vCPUs (AMD EPYC, Intel Xeon).", "a search for a fragment's poses with the learned potential PET-MAD (94 atoms): 876 s on 16 vCPUs (AMD EPYC).", "a search for a step's saddles with the learned potential PET-MAD, 3 runs (94 to 154 atoms): 531 to 3,709 s each on 16 vCPUs (AMD EPYC, Intel Xeon).", "a search for a fragment's poses among spectators with the learned potential PET-MAD (154 atoms): 1,885 s on 16 vCPUs (Intel Xeon).", "rev-vdW-DF2 search for a saddle and its ends in our DFT code, with the learned potential PET-MAD choosing the steps (154 atoms): 5,386 s on 16 vCPUs (Intel Xeon).", "r²SCAN+rVV10 single point on a slab in our DFT code, with a search for lower electronic states, 2 runs (144 to 154 atoms): 189 to 282 s each on 16 vCPUs (AMD EPYC, Intel Xeon).", "optB88-vdW single point on a slab in our DFT code, with a search for lower electronic states, 2 runs (144 to 154 atoms): 106 to 154 s each on 16 vCPUs (Intel Xeon).", "RPBE single point on a slab in our DFT code, with a search for lower electronic states, 2 runs (144 to 154 atoms): 45 to 50 s each on 16 vCPUs (AMD EPYC).", "rev-vdW-DF2 force constants of an adsorbate by finite differences in our DFT code, 2 runs (154 atoms): 843 to 1,181 s each on 16 vCPUs (Intel Xeon)."]}